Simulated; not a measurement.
{"material": "amorphous SiO₂/largely crystalline HfO₂ with an oxide layer of 50% Al and 50% Ba", "family": "dipole layers between amorphous silica and largely crystalline hafnia", "design": {"dopant": "Ba", "codopant": "Al", "share": 50}, "added_cations_1e14_per_cm2": {"Al": 3.63, "Ba": 3.63}, "method": "Learned potentials made this structure. NEP89 quenched the two films, and PET-MAD relaxed them, and then, with every mass set to 25 u, melted the middle of the stack at 5000 K, held it at 3200 K for 4.5 ps, cooled it to 1400 K in 9 ps and then to 100 K, and relaxed it. r²SCAN at 500 eV (PAW, Γ point, dipole correction) then relaxed it for up to 12 steps, towards 0.12 eV/Å. Atoms tagged 0 stayed where the potentials put them, and those tagged 2 moved as one body. The undoped stacks' and crystalline oxides' values were calculated beforehand in the DFT code, with the same PAW files. A threshold shift is the vacuum step of a blank, which is the same stack with a layer of HfO₂, less this stack's.", "check_against_measurements": "This method missed its check: for six elements, differences between mean shifts were 0.32 V off, where 0.25 was allowed and predicting no change gives 0.44. That supports a large change's direction, and not its size. The other quantities are unchecked. Measured with Al alone, in other stacks: +40 mV for each 10¹⁴/cm² (Suarez-Segovia et al., IEEE Electron Device Letters), and +0.12 V for 0.56 nm of its oxide (Zheng et al., IEEE Transactions on Electron Devices, 2022). No measured shift was compared for Ba.", "limits": "There is no silicon channel, gate metal or fixed charge, and the layer was put at the interface by hand. The potentials have no explicit long-range electrostatics. PET-MAD's energies favour large dipoles more than r²SCAN's do, so it probably exaggerates differences between layers. The slab's free faces can set its gap. The melt's height is fixed by an assumed volume for each oxide, which the added thickness mostly repeats.", "note": "This is one small glass. Its step scatters from glass to glass by 0.6 to 1.2 V, depending on the layer, so only the mean of many is a prediction. A state's shares are as the DFT code divides it among the atoms, and another division would give other shares.", "zero_of_the_shifts": "The blank only adds HfO₂ to HfO₂, which should shift nothing, yet its vacuum step lies 0.26 ± 0.05 V from that of the stack with no layer, for an unknown cause. So the zero of these shifts is unsure by about that much, and those from the blank were mostly more negative than the measured ones.", "threshold_shift_of_all_cells_V": {"mean": -0.695, "standard_error": 0.081, "cells": 128, "mean_from_the_stack_with_no_layer": -0.43}, "r2SCAN": {"vacuum_step_hafnia_less_silica_eV": -1.172, "slab_gap_eV": 3.746, "highest_filled_state_shares": {"Si": 0.05, "O": 0.94, "Hf": 0.0, "Ba": 0.01, "Al": 0.0}, "lowest_empty_state_shares": {"Si": 0.0, "O": 0.4, "Hf": 0.6, "Ba": 0.0, "Al": 0.0}, "threshold_shift_V": -0.429, "largest_force_left_eV_per_angstrom": 0.103, "dopants": {"Al": {"effective_coordination_number": 3.94, "oxygen_bond_angstrom": 1.767, "share_of_its_oxygens_on_Si": 0.15, "share_of_its_oxygens_on_Hf": 0.69}, "Ba": {"effective_coordination_number": 5.02, "oxygen_bond_angstrom": 2.698, "share_of_its_oxygens_on_Si": 0.67, "share_of_its_oxygens_on_Hf": 0.42}}, "Si_O_Si_bridges": 44, "oxygens_on_one_Si": 8, "O_O_bonds": 0}, "structure_from_the_learned_potentials": {"cell_angstrom": [10.5, 10.5, 29.0], "elements": "Si Si Si Si O Si O O O O O O O O Si O Si O O O O Si Si O Si O Si Si O Si O Si O O Si O O Si Si O Si O O O Si O Si O O O O O O O O Si O O O Si O O O O O O Si O O O Si O O O O Hf Hf Hf O O Hf O Hf O Hf O O Hf O O Hf Hf O O Hf Hf O O Hf Hf O O O O Hf O O Hf O Hf O O Hf O O O O O O O Hf O O O O Hf Hf O O O O O Hf Hf O O O O O O O O Hf Hf Ba Ba O Al O O O O O Ba O Ba Al Al O Al O O", "tags": "101101010100101010011001100100000010100100011100110111110010110101011110122222222111122111122121111111221112212121212212111211212211122212122222111111111111111111", "positions_angstrom": [[6.559, 0.749, 13.222], [0.029, 0.477, 6.203], [4.698, 1.364, 10.987], [2.162, 2.342, 9.838], [0.359, 4.674, 5.564], [9.664, 2.644, 10.922], [9.82, 3.483, 7.586], [9.247, 1.203, 11.485], [0.684, 6.24, 7.773], [7.108, 10.36, 11.973], [0.181, 1.954, 5.551], [3.672, 9.9, 7.855], [10.057, 7.486, 10.04], [10.15, 7.222, 5.574], [4.475, 3.882, 9.468], [7.643, 7.976, 5.652], [10.301, 6.182, 9.136], [6.54, 6.491, 7.45], [8.519, 3.264, 5.283], [5.03, 0.122, 9.995], [4.397, 8.85, 12.938], [5.299, 6.483, 8.462], [2.772, 0.63, 7.253], [4.408, 4.439, 13.451], [8.491, 10.256, 11.204], [7.267, 3.893, 7.505], [9.726, 9.904, 8.724], [3.158, 5.443, 13.165], [4.418, 3.445, 7.954], [9.18, 8.419, 6.079], [9.658, 9.838, 5.403], [4.358, 3.107, 6.384], [4.987, 6.878, 5.372], [2.139, 1.494, 8.482], [0.33, 5.094, 11.886], [1.559, 10.446, 6.411], [1.86, 8.181, 12.758], [0.732, 6.16, 6.143], [6.57, 6.749, 5.862], [5.186, 8.005, 9.058], [3.713, 6.039, 6.034], [9.44, 8.628, 7.698], [3.912, 6.239, 7.638], [5.279, 2.803, 10.39], [4.248, 9.317, 9.339], [2.998, 6.1, 14.632], [8.556, 4.02, 8.46], [9.779, 0.637, 7.647], [5.151, 1.333, 12.532], [10.063, 6.424, 12.46], [2.232, 6.563, 5.642], [0.671, 2.47, 10.393], [5.295, 5.297, 9.612], [3.677, 6.457, 11.963], [8.551, 3.195, 9.87], [9.217, 7.497, 11.446], [7.074, 5.351, 5.212], [8.817, 5.601, 8.783], [9.798, 3.767, 12.154], [9.993, 3.36, 5.974], [0.475, 5.172, 10.265], [3.056, 1.517, 10.951], [3.708, 4.437, 5.686], [0.444, 10.007, 9.71], [3.584, 1.677, 6.295], [1.711, 4.814, 12.657], [7.146, 3.866, 5.88], [2.898, 3.803, 9.86], [3.248, 8.791, 10.538], [8.326, 10.027, 9.627], [3.307, 8.072, 12.062], [5.812, 2.971, 5.65], [0.084, 1.186, 14.161], [0.672, 6.658, 23.735], [7.675, 6.658, 23.728], [4.174, 0.039, 22.258], [5.924, 2.704, 23.358], [7.674, 0.041, 22.259], [5.924, 4.174, 21.965], [9.426, 6.702, 21.772], [9.423, 2.703, 23.365], [7.791, 7.782, 19.333], [5.861, 1.515, 19.675], [4.117, 5.877, 19.978], [0.894, 9.686, 18.369], [5.925, 6.702, 21.772], [9.425, 4.174, 21.974], [4.051, 4.48, 18.174], [9.969, 6.084, 17.75], [7.595, 2.527, 19.71], [7.279, 3.297, 17.419], [7.675, 5.289, 22.255], [7.67, 3.851, 23.785], [9.164, 3.499, 18.189], [0.674, 5.291, 22.261], [5.001, 5.333, 15.343], [2.171, 5.275, 18.144], [7.101, 10.435, 19.936], [0.358, 4.333, 17.567], [2.506, 1.55, 19.654], [2.571, 8.166, 18.178], [2.34, 0.522, 17.95], [2.421, 1.454, 21.776], [2.423, 9.427, 21.974], [9.578, 2.025, 19.645], [0.927, 2.853, 19.097], [4.506, 6.306, 17.087], [0.672, 0.041, 22.261], [5.926, 1.451, 21.775], [6.145, 6.451, 19.596], [2.42, 6.705, 21.777], [4.269, 8.946, 15.921], [4.174, 5.29, 22.256], [7.544, 1.978, 13.597], [4.176, 6.656, 23.731], [10.456, 3.872, 15.69], [9.423, 9.426, 21.969], [4.175, 3.849, 23.784], [4.042, 2.888, 19.433], [5.925, 9.423, 21.968], [9.344, 2.453, 14.639], [0.478, 8.06, 19.608], [7.482, 9.642, 17.132], [0.673, 1.408, 23.736], [0.606, 5.5, 20.187], [9.441, 6.662, 19.596], [2.424, 2.703, 23.361], [6.735, 4.241, 15.751], [7.672, 9.1, 23.786], [0.671, 9.101, 23.786], [9.607, 0.494, 18.448], [8.525, 1.674, 16.26], [2.138, 6.716, 19.607], [2.423, 7.953, 23.362], [4.175, 9.098, 23.785], [0.674, 3.851, 23.788], [7.819, 5.474, 20.211], [7.674, 1.408, 23.735], [5.435, 8.238, 18.665], [4.173, 1.407, 23.73], [2.424, 4.176, 21.972], [9.423, 1.454, 21.778], [5.924, 7.952, 23.358], [9.423, 7.952, 23.358], [1.187, 10.49, 12.105], [6.607, 5.092, 12.206], [7.733, 7.019, 11.362], [8.916, 0.024, 16.874], [6.125, 10.266, 14.425], [4.164, 0.362, 20.165], [5.947, 1.848, 17.678], [10.398, 9.472, 16.64], [6.114, 4.742, 18.443], [0.898, 7.474, 15.038], [5.828, 6.952, 14.515], [4.203, 1.119, 15.901], [5.262, 8.644, 14.459], [4.188, 8.027, 17.387], [4.0, 3.738, 16.395], [6.977, 9.194, 18.688], [9.358, 9.063, 11.966], [0.826, 0.351, 20.175]]}, "structure_after_r2SCAN": {"cell_angstrom": [10.5, 10.5, 29.0], "elements": "Si Si Si Si O Si O O O O O O O O Si O Si O O O O Si Si O Si O Si Si O Si O Si O O Si O O Si Si O Si O O O Si O Si O O O O O O O O Si O O O Si O O O O O O Si O O O Si O O O O Hf Hf Hf O O Hf O Hf O Hf O O Hf O O Hf Hf O O Hf Hf O O Hf Hf O O O O Hf O O Hf O Hf O O Hf O O O O O O O Hf O O O O Hf Hf O O O O O Hf Hf O O O O O O O O Hf Hf Ba Ba O Al O O O O O Ba O Ba Al Al O Al O O", "tags": "101101010100101010011001100100000010100100011100110111110010110101011110122222222111122111122121111111221112212121212212111211212211122212122222111111111111111111", "positions_angstrom": [[6.418, 0.717, 13.106], [0.029, 0.477, 6.203], [4.57, 1.364, 10.962], [2.091, 2.364, 9.819], [0.359, 4.674, 5.564], [9.583, 2.592, 10.881], [9.82, 3.483, 7.586], [9.173, 1.15, 11.432], [0.684, 6.24, 7.773], [6.971, 10.356, 11.842], [0.181, 1.954, 5.551], [3.672, 9.9, 7.855], [10.03, 7.48, 10.04], [10.15, 7.222, 5.574], [4.426, 3.895, 9.463], [7.643, 7.976, 5.652], [10.294, 6.186, 9.129], [6.54, 6.491, 7.45], [8.519, 3.264, 5.283], [4.924, 0.118, 9.998], [4.267, 8.797, 12.798], [5.299, 6.483, 8.462], [2.772, 0.63, 7.253], [4.321, 4.444, 13.248], [8.39, 10.216, 11.151], [7.267, 3.893, 7.505], [9.726, 9.904, 8.724], [3.046, 5.414, 12.994], [4.418, 3.445, 7.954], [9.18, 8.419, 6.079], [9.658, 9.838, 5.403], [4.358, 3.107, 6.384], [4.987, 6.878, 5.372], [2.139, 1.494, 8.482], [0.228, 5.035, 11.85], [1.559, 10.446, 6.411], [1.715, 8.142, 12.652], [0.732, 6.16, 6.143], [6.57, 6.749, 5.862], [5.175, 8.006, 9.059], [3.713, 6.039, 6.034], [9.44, 8.628, 7.698], [3.912, 6.239, 7.638], [5.191, 2.789, 10.39], [4.2, 9.295, 9.323], [2.892, 6.099, 14.446], [8.556, 4.02, 8.46], [9.779, 0.637, 7.647], [4.972, 1.29, 12.515], [9.953, 6.358, 12.426], [2.232, 6.563, 5.642], [0.584, 2.468, 10.336], [5.284, 5.287, 9.607], [3.47, 6.421, 11.77], [8.476, 3.172, 9.846], [9.12, 7.447, 11.401], [7.074, 5.351, 5.212], [8.817, 5.601, 8.783], [9.691, 3.71, 12.12], [9.993, 3.36, 5.974], [0.421, 5.144, 10.244], [2.938, 1.539, 10.956], [3.708, 4.437, 5.686], [0.431, 10.001, 9.711], [3.584, 1.677, 6.295], [1.602, 4.709, 12.604], [7.146, 3.866, 5.88], [2.836, 3.82, 9.821], [3.124, 8.761, 10.432], [8.298, 10.002, 9.57], [3.154, 8.029, 11.942], [5.812, 2.971, 5.65], [-0.073, 1.128, 14.072], [0.245, 6.57, 23.371], [7.248, 6.57, 23.364], [3.748, -0.049, 21.894], [5.497, 2.616, 22.994], [7.247, -0.047, 21.895], [5.497, 4.086, 21.601], [9.0, 6.615, 21.408], [8.996, 2.615, 23.001], [7.377, 7.674, 18.92], [5.452, 1.407, 19.318], [3.696, 5.77, 19.65], [0.475, 9.592, 18.026], [5.498, 6.614, 21.408], [8.998, 4.086, 21.61], [3.674, 4.378, 17.87], [9.605, 6.045, 17.405], [7.195, 2.404, 19.339], [6.924, 3.16, 17.122], [7.248, 5.201, 21.891], [7.243, 3.763, 23.421], [8.787, 3.441, 17.91], [0.248, 5.203, 21.897], [4.843, 5.334, 15.16], [1.813, 5.217, 17.775], [6.719, 10.341, 19.616], [-0.012, 4.283, 17.333], [2.101, 1.433, 19.303], [2.158, 8.065, 17.798], [1.926, 0.425, 17.59], [1.994, 1.367, 21.412], [1.996, 9.339, 21.61], [9.183, 1.916, 19.306], [0.546, 2.756, 18.784], [4.277, 6.272, 16.929], [0.245, -0.047, 21.897], [5.499, 1.363, 21.411], [5.717, 6.364, 19.21], [1.994, 6.617, 21.413], [4.022, 8.915, 15.685], [3.747, 5.202, 21.892], [7.381, 1.99, 13.372], [3.749, 6.568, 23.367], [10.215, 3.846, 15.444], [8.996, 9.338, 21.605], [3.748, 3.761, 23.42], [3.635, 2.761, 19.068], [5.498, 9.335, 21.604], [9.165, 2.405, 14.442], [0.07, 7.974, 19.272], [7.086, 9.531, 16.807], [0.247, 1.321, 23.372], [0.196, 5.398, 19.799], [9.017, 6.588, 19.244], [1.997, 2.615, 22.997], [6.542, 4.197, 15.458], [7.246, 9.012, 23.422], [0.244, 9.013, 23.422], [9.198, 0.374, 18.121], [8.21, 1.598, 15.981], [1.727, 6.636, 19.257], [1.996, 7.866, 22.998], [3.748, 9.01, 23.421], [0.247, 3.763, 23.424], [7.395, 5.403, 19.847], [7.247, 1.32, 23.371], [5.002, 8.242, 18.445], [3.746, 1.319, 23.366], [1.997, 4.088, 21.608], [8.997, 1.366, 21.414], [5.498, 7.864, 22.994], [8.996, 7.864, 22.994], [1.094, 10.459, 12.085], [6.675, 4.92, 12.238], [7.655, 6.925, 11.286], [8.517, -0.088, 16.541], [6.022, 10.213, 14.29], [3.753, 0.251, 19.802], [5.57, 1.706, 17.325], [9.994, 9.36, 16.303], [5.724, 4.577, 18.136], [0.642, 7.312, 14.918], [5.729, 6.943, 14.39], [3.806, 1.072, 15.562], [5.132, 8.613, 14.321], [3.831, 7.993, 17.128], [3.756, 3.699, 16.079], [6.572, 9.116, 18.365], [9.211, 9.014, 11.94], [0.418, 0.251, 19.817]]}, "run_times": ["melt and quench of 2 cells with the learned potential PET-MAD, 64 runs (162 atoms): 2,515 to 5,271 s each on 4 vCPUs (AMD EPYC, Intel Xeon).", "r²SCAN relaxation, 128 runs (162 atoms): 84 to 915 s each on 16 vCPUs (AMD EPYC, Intel Xeon).", "HSE06 single point, 4 runs (162 atoms): 379 to 1,149 s each on 16 vCPUs (AMD EPYC, Intel Xeon)."]}